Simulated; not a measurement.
{"material": "Rh(111) on Ca-ended CaTiO₃(010) (orthorhombic perovskite structure)", "family": "metal films on oxides and halides", "design": {"metal": "Rh(111)", "substrate": "CaTiO3(010):Ca"}, "interface": "Rh(111) on Ca-ended CaTiO₃(010) (orthorhombic perovskite structure)", "metal_structure": "fcc", "model": "A clean film on a clean face, at 0 K. It is strained to a common cell with at least six of its atoms to a layer, and never to a smaller one or a multiple of that, even where the two lattices match, so it usually meets the face at many different sites. The work of adhesion is the work to part them, or twice the metal's surface energy if that is less. The contact angle follows from it by the Young–Dupré equation.", "method": "r²SCAN+rVV10 with PAW at 450 eV, in the DFT code. The learned potential PET-MAD searched for the face's reconstruction and the film's placing, and DFT relaxed the lowest that it found, with the ceramic's lower half held and the film's outer layers rigid. There is no dipole correction. Each material's crystal and surface energy, and an insulator's band edges, were calculated once beforehand, and aren't among this design's timed runs.", "check_against_measurements": {"summary": "The work of adhesion was compared with published wetting, mostly read at second hand (Harding 1970, Ogino 1973, Li 1992, Gladkikh 2015, and others). Nearly all is of liquid drops, whose works were divided by 0.78, the median ratio of the liquids' measured tensions to the calculated surface energies. On 46 pairs, changes were 0.73 J/m² off, against 0.84 for predicting none, but changes of substrate alone were no better than predicting none, and Fe, Co and Ni on silica came out about 1 J/m² too low. So the least change is supported only for a change of metal. A single contact angle, fitted to all pairs, does better, at 0.60. Pairs that reacted in the laboratory were left out, though some are allowed here, such as Ti on MgO. The angle was not scored, and the height and the barrier are unchecked. Three pairs that were found later, on Y₂O₃ and BaTiO₃, were missed by 0.4 to 0.6 J/m², and leave those figures nearly as they are. Only 16 of the listed crystals were compared, so the rest are unchecked, as are films of Sb, Bi and compounds.", "properties": {"work of adhesion": {"bar": "missed, with an error in a change of 0.73 J/m² where at most 0.45 was allowed, and 73% of signs right where 80% were needed", "least_change_taken_as_resolved": "0.8 J/m²"}}, "failed": {"a work of adhesion's change between two substrates": "an error in a change of 0.68 J/m², against a bar of 0.45 and 0.60 for predicting no change"}}, "warnings": ["This face's ending names its highest atoms, or an ionic crystal's highest cation, which needn't make up its whole outer plane.", "There is no Hubbard U, and no spin unless the metal is a magnet, so electrons that pass to the oxide's cations are poorly described."], "work_of_adhesion_J_per_m2": 1.25, "work_to_part_J_per_m2": 1.25, "work_to_part_before_sides_relax_J_per_m2": 1.54, "work_to_part_by_PET_MAD_J_per_m2": 0.89, "given_back_as_sides_relax_J_per_m2": {"film": 0.21, "ceramic": 0.08}, "contact_angle_degrees": 122, "metal_surface_energy_J_per_m2": 2.67, "ceramic_surface_energy_mean_of_both_faces_J_per_m2": 1.47, "first_layer_above_highest_ceramic_atom_angstrom": 2.34, "first_layer_to_nearest_ceramic_atom": {"Rh–Ca": {"least_angstrom": 2.79, "mean_angstrom": 3.04, "film_atoms": 14, "film_atoms_near_the_least": 11, "near_means_within_angstrom": 0.35}, "Rh–O": {"least_angstrom": 2.14, "mean_angstrom": 2.86, "film_atoms": 14, "film_atoms_near_the_least": 4, "near_means_within_angstrom": 0.35}, "Rh–Ti": {"least_angstrom": 4.08, "mean_angstrom": 4.52, "film_atoms": 14, "film_atoms_near_the_least": 4, "near_means_within_angstrom": 0.35}}, "in_the_top_angstrom_of_a_cell_of_the_bare_face": "2 O and 2 Ca", "area_angstrom2": 87.2, "film_principal_strains": [0.0435, -0.039], "angle_as_laid_between_film_shortest_in_plane_bond_and_face_shortest_repeat_degrees": 0.0, "k_mesh": [5, 2, 1], "electron_barrier_with_HSE06_edges_eV": 1.36, "ceramic_HSE06_gap_on_its_mesh_eV": 3.94, "barrier_range_over_the_middle_atoms_eV": 0.47, "barrier_definition": "The bulk's HSE06 conduction edge, lined up on the electrostatic potential at the slab's middle atoms, less the slab's r²SCAN+rVV10 Fermi level. The range is the span of those atoms' line-ups. That span is between single sites of a thin, relaxed slab, and isn't the mean's error. In 173 test designs the innermost atoms alone moved the mean by at most about 0.25 eV.", "bulk_HSE06_and_r2SCAN_edges_seconds_on_16_CPUs": 83, "crystals": ["CaTiO₃ is indexed in Pnma, with a = 5.435 Å, b = 7.608 Å, c = 5.350 Å, as DFT relaxed it. It started from the Crystallography Open Database's entry 1567488, which PET-MAD relaxed first."], "structure_relaxed_by_PET_MAD": {"cell_angstrom": [[5.35, 0.0, 0.0], [0.0, 16.304, 0.0], [0.0, 0.0, 33.622]], "elements": ["Ca", "Ca", "Ca", "Ca", "Ca", "Ca", "O", "O", "O", "O", "O", "O", "O", "O", "O", "O", "O", "O", "Ti", "Ti", "Ti", "Ti", "Ti", "Ti", "O", "O", "O", "O", "O", "O", "Ca", "Ca", "Ca", "Ca", "Ca", "Ca", "O", "O", "O", "O", "O", "O", "O", "O", "O", "O", "O", "O", "Ti", "Ti", "Ti", "Ti", "Ti", "Ti", "O", "O", "O", "O", "O", "O", "Ca", "Ca", "Ca", "Ca", "Ca", "Ca", "O", "O", "O", "O", "O", "O", "O", "O", "O", "O", "O", "O", "Ti", "Ti", "Ti", "Ti", "Ti", "Ti", "O", "O", "O", "O", "O", "O", "Ca", "Ca", "Ca", "Ca", "Ca", "Ca", "O", "O", "O", "O", "O", "O", "O", "O", "O", "O", "O", "O", "Ti", "Ti", "Ti", "Ti", "Ti", "Ti", "O", "O", "O", "O", "O", "O", "Rh", "Rh", "Rh", "Rh", "Rh", "Rh", "Rh", "Rh", "Rh", "Rh", "Rh", "Rh", "Rh", "Rh", "Rh", "Rh", "Rh", "Rh", "Rh", "Rh", "Rh", "Rh", "Rh", "Rh", "Rh", "Rh", "Rh", "Rh", "Rh", "Rh", "Rh", "Rh", "Rh", "Rh", "Rh", "Rh", "Rh", "Rh", "Rh", "Rh", "Rh", "Rh", "Rh", "Rh", "Rh", "Rh", "Rh", "Rh", "Rh", "Rh", "Rh", "Rh", "Rh", "Rh", "Rh", "Rh"], "positions_angstrom": [[2.696, 16.062, 18.968], [2.688, 5.208, 18.991], [2.679, 10.704, 18.93], [5.34, 13.384, 18.921], [5.335, 2.447, 18.998], [5.335, 7.896, 18.99], [3.04, 13.604, 19.156], [3.063, 2.853, 19.076], [3.03, 8.349, 19.168], [4.972, 11.012, 19.161], [5.019, -0.041, 19.174], [4.961, 5.554, 19.083], [1.534, 12.024, 17.457], [1.546, 1.14, 17.521], [1.566, 6.594, 17.514], [1.157, 14.736, 17.478], [1.097, 3.851, 17.491], [1.09, 9.302, 17.508], [2.691, 13.547, 17.26], [2.686, 2.699, 17.287], [2.679, 8.133, 17.273], [0.007, 16.266, 17.251], [-0.024, 5.397, 17.283], [-0.024, 10.832, 17.278], [3.796, 15.163, 16.954], [3.771, 4.323, 16.891], [3.755, 9.778, 16.941], [4.241, 12.464, 16.924], [4.246, 1.567, 16.97], [4.238, 7.065, 16.952], [2.699, 11.085, 15.277], [2.714, 0.208, 15.294], [2.707, 5.67, 15.283], [5.327, 13.79, 15.276], [5.313, 2.941, 15.3], [5.315, 8.366, 15.29], [2.294, 13.482, 15.292], [2.276, 2.585, 15.282], [2.283, 8.067, 15.312], [0.392, 16.186, 15.312], [0.398, 5.349, 15.282], [0.378, 10.756, 15.298], [4.237, 12.441, 13.685], [4.244, 1.567, 13.698], [4.227, 7.009, 13.694], [3.793, 15.157, 13.692], [3.789, 4.287, 13.696], [3.786, 9.725, 13.684], [0.006, 0.022, 13.41], [0.007, 5.449, 13.424], [0.004, 10.883, 13.42], [2.67, 13.603, 13.414], [2.662, 2.735, 13.428], [2.667, 8.168, 13.412], [1.115, 14.712, 13.097], [1.115, 3.845, 13.093], [1.113, 9.281, 13.095], [1.561, 11.996, 13.099], [1.561, 1.118, 13.092], [1.559, 6.572, 13.096], [2.629, 16.075, 11.477], [2.629, 5.206, 11.477], [2.629, 10.641, 11.477], [0.046, 13.358, 11.477], [0.046, 2.489, 11.477], [0.046, 7.923, 11.477], [3.089, 13.689, 11.477], [3.089, 2.82, 11.477], [3.089, 8.255, 11.477], [4.937, 10.972, 11.477], [4.937, 0.103, 11.477], [4.937, 5.537, 11.477], [1.546, 12.044, 9.913], [1.546, 1.175, 9.913], [1.546, 6.61, 9.913], [1.13, 14.761, 9.913], [1.13, 3.892, 9.913], [1.13, 9.327, 9.913], [2.69, 13.517, 9.607], [2.69, 2.648, 9.607], [2.69, 8.082, 9.607], [5.336, 16.234, 9.607], [5.336, 5.365, 9.607], [5.336, 10.8, 9.607], [3.802, 15.179, 9.255], [3.802, 4.309, 9.255], [3.802, 9.744, 9.255], [4.225, 12.461, 9.255], [4.225, 1.592, 9.255], [4.225, 7.027, 9.255], [2.77, 11.042, 7.539], [2.77, 0.173, 7.539], [2.77, 5.608, 7.539], [5.256, 13.76, 7.539], [5.256, 2.89, 7.539], [5.256, 8.325, 7.539], [2.238, 13.508, 7.677], [2.238, 2.638, 7.677], [2.238, 8.073, 7.677], [0.438, 16.225, 7.677], [0.438, 5.356, 7.677], [0.438, 10.79, 7.677], [4.143, 12.295, 6.039], [4.143, 1.426, 6.039], [4.143, 6.86, 6.039], [3.884, 15.012, 6.039], [3.884, 4.143, 6.039], [3.884, 9.578, 6.039], [0.102, 0.08, 5.876], [0.102, 5.515, 5.876], [0.102, 10.95, 5.876], [2.575, 13.667, 5.876], [2.575, 2.798, 5.876], [2.575, 8.232, 5.876], [1.167, 14.751, 5.5], [1.167, 3.882, 5.5], [1.167, 9.316, 5.5], [1.509, 12.033, 5.5], [1.509, 1.164, 5.5], [1.509, 6.599, 5.5], [3.39, 13.38, 21.311], [6.142, 13.366, 21.681], [5.067, 15.766, 21.252], [3.818, 18.008, 21.692], [7.687, 15.683, 21.739], [6.538, 18.02, 21.681], [5.37, 20.377, 21.658], [4.229, 22.681, 21.656], [8.024, 20.311, 21.695], [6.893, 22.693, 21.652], [5.785, 25.039, 21.7], [4.668, 11.05, 21.327], [8.386, 24.943, 21.261], [7.296, 11.024, 21.691], [3.318, 11.906, 23.678], [5.932, 11.85, 23.792], [4.745, 14.198, 23.666], [3.644, 16.514, 23.808], [7.446, 14.167, 23.826], [6.272, 16.476, 23.774], [5.176, 18.844, 23.784], [4.027, 21.177, 23.807], [7.842, 18.823, 23.833], [6.716, 21.174, 23.79], [5.564, 23.517, 23.815], [4.378, 25.854, 23.703], [8.26, 23.534, 23.717], [7.093, 25.833, 23.813], [3.082, 10.311, 25.935], [5.758, 10.311, 25.935], [4.611, 12.64, 25.935], [3.465, 14.97, 25.935], [7.286, 12.64, 25.935], [6.14, 14.97, 25.935], [4.993, 17.299, 25.935], [3.847, 19.628, 25.935], [7.669, 17.299, 25.935], [6.522, 19.628, 25.935], [5.376, 21.957, 25.935], [4.229, 24.286, 25.935], [8.051, 21.957, 25.935], [6.904, 24.286, 25.935], [3.337, 13.417, 28.122], [6.013, 13.417, 28.122], [4.866, 15.746, 28.122], [3.72, 18.075, 28.122], [7.541, 15.746, 28.122], [6.395, 18.075, 28.122], [5.248, 20.404, 28.122], [4.102, 22.733, 28.122], [7.924, 20.404, 28.122], [6.777, 22.733, 28.122], [5.63, 25.062, 28.122], [4.484, 11.088, 28.122], [8.306, 25.062, 28.122], [7.159, 11.088, 28.122]]}, "structure_relaxed_by_DFT": {"cell_angstrom": [[5.35, 0.0, 0.0], [0.0, 16.304, 0.0], [0.0, 0.0, 33.622]], "elements": ["Ca", "Ca", "Ca", "Ca", "Ca", "Ca", "O", "O", "O", "O", "O", "O", "O", "O", "O", "O", "O", "O", "Ti", "Ti", "Ti", "Ti", "Ti", "Ti", "O", "O", "O", "O", "O", "O", "Ca", "Ca", "Ca", "Ca", "Ca", "Ca", "O", "O", "O", "O", "O", "O", "O", "O", "O", "O", "O", "O", "Ti", "Ti", "Ti", "Ti", "Ti", "Ti", "O", "O", "O", "O", "O", "O", "Ca", "Ca", "Ca", "Ca", "Ca", "Ca", "O", "O", "O", "O", "O", "O", "O", "O", "O", "O", "O", "O", "Ti", "Ti", "Ti", "Ti", "Ti", "Ti", "O", "O", "O", "O", "O", "O", "Ca", "Ca", "Ca", "Ca", "Ca", "Ca", "O", "O", "O", "O", "O", "O", "O", "O", "O", "O", "O", "O", "Ti", "Ti", "Ti", "Ti", "Ti", "Ti", "O", "O", "O", "O", "O", "O", "Rh", "Rh", "Rh", "Rh", "Rh", "Rh", "Rh", "Rh", "Rh", "Rh", "Rh", "Rh", "Rh", "Rh", "Rh", "Rh", "Rh", "Rh", "Rh", "Rh", "Rh", "Rh", "Rh", "Rh", "Rh", "Rh", "Rh", "Rh", "Rh", "Rh", "Rh", "Rh", "Rh", "Rh", "Rh", "Rh", "Rh", "Rh", "Rh", "Rh", "Rh", "Rh", "Rh", "Rh", "Rh", "Rh", "Rh", "Rh", "Rh", "Rh", "Rh", "Rh", "Rh", "Rh", "Rh", "Rh"], "positions_angstrom": [[2.714, 16.046, 18.898], [2.682, 5.217, 18.904], [2.685, 10.705, 18.877], [5.333, 13.393, 18.877], [5.338, 2.44, 18.938], [5.308, 7.939, 18.91], [3.056, 13.605, 19.128], [3.07, 2.86, 19.079], [3.026, 8.361, 19.142], [4.956, 11.017, 19.135], [5.014, -0.059, 19.158], [4.928, 5.608, 19.087], [1.529, 12.036, 17.439], [1.538, 1.153, 17.51], [1.543, 6.61, 17.484], [1.163, 14.743, 17.452], [1.095, 3.87, 17.494], [1.096, 9.321, 17.475], [2.688, 13.543, 17.21], [2.684, 2.695, 17.265], [2.666, 8.144, 17.229], [0.013, 16.257, 17.218], [-0.029, 5.409, 17.26], [-0.023, 10.845, 17.226], [3.802, 15.165, 16.915], [3.768, 4.33, 16.884], [3.764, 9.777, 16.907], [4.239, 12.468, 16.885], [4.236, 1.571, 16.958], [4.218, 7.065, 16.915], [2.696, 11.088, 15.244], [2.719, 0.224, 15.267], [2.701, 5.679, 15.265], [5.324, 13.803, 15.244], [5.311, 2.953, 15.286], [5.306, 8.377, 15.264], [2.284, 13.486, 15.284], [2.275, 2.604, 15.289], [2.27, 8.082, 15.299], [0.402, 16.202, 15.304], [0.391, 5.358, 15.287], [0.384, 10.769, 15.29], [4.234, 12.449, 13.678], [4.242, 1.579, 13.698], [4.224, 7.018, 13.689], [3.795, 15.167, 13.69], [3.785, 4.3, 13.692], [3.788, 9.733, 13.68], [0.003, 0.017, 13.387], [-0.002, 5.443, 13.407], [-0.002, 10.875, 13.39], [2.676, 13.597, 13.387], [2.668, 2.732, 13.41], [2.67, 8.161, 13.388], [1.114, 14.72, 13.09], [1.11, 3.849, 13.097], [1.112, 9.289, 13.085], [1.56, 12.004, 13.09], [1.563, 1.126, 13.088], [1.558, 6.574, 13.091], [2.629, 16.075, 11.477], [2.629, 5.206, 11.477], [2.629, 10.641, 11.477], [0.046, 13.358, 11.477], [0.046, 2.489, 11.477], [0.046, 7.923, 11.477], [3.089, 13.689, 11.477], [3.089, 2.82, 11.477], [3.089, 8.255, 11.477], [4.937, 10.972, 11.477], [4.937, 0.103, 11.477], [4.937, 5.537, 11.477], [1.546, 12.044, 9.913], [1.546, 1.175, 9.913], [1.546, 6.61, 9.913], [1.13, 14.761, 9.913], [1.13, 3.892, 9.913], [1.13, 9.327, 9.913], [2.69, 13.517, 9.607], [2.69, 2.648, 9.607], [2.69, 8.082, 9.607], [5.336, 16.234, 9.607], [5.336, 5.365, 9.607], [5.336, 10.8, 9.607], [3.802, 15.179, 9.255], [3.802, 4.309, 9.255], [3.802, 9.744, 9.255], [4.225, 12.461, 9.255], [4.225, 1.592, 9.255], [4.225, 7.027, 9.255], [2.77, 11.042, 7.539], [2.77, 0.173, 7.539], [2.77, 5.608, 7.539], [5.256, 13.76, 7.539], [5.256, 2.89, 7.539], [5.256, 8.325, 7.539], [2.238, 13.508, 7.677], [2.238, 2.638, 7.677], [2.238, 8.073, 7.677], [0.438, 16.225, 7.677], [0.438, 5.356, 7.677], [0.438, 10.79, 7.677], [4.143, 12.295, 6.039], [4.143, 1.426, 6.039], [4.143, 6.86, 6.039], [3.884, 15.012, 6.039], [3.884, 4.143, 6.039], [3.884, 9.578, 6.039], [0.102, 0.08, 5.876], [0.102, 5.515, 5.876], [0.102, 10.95, 5.876], [2.575, 13.667, 5.876], [2.575, 2.798, 5.876], [2.575, 8.232, 5.876], [1.167, 14.751, 5.5], [1.167, 3.882, 5.5], [1.167, 9.316, 5.5], [1.509, 12.033, 5.5], [1.509, 1.164, 5.5], [1.509, 6.599, 5.5], [3.368, 13.395, 21.289], [6.13, 13.375, 21.594], [5.003, 15.779, 21.272], [3.807, 18.059, 21.572], [7.648, 15.71, 21.633], [6.518, 18.031, 21.602], [5.368, 20.388, 21.562], [4.233, 22.665, 21.526], [8.009, 20.318, 21.573], [6.903, 22.703, 21.571], [5.767, 25.032, 21.603], [4.666, 11.059, 21.281], [8.382, 24.956, 21.259], [7.298, 11.057, 21.598], [3.303, 11.87, 23.632], [5.943, 11.844, 23.693], [4.784, 14.188, 23.613], [3.66, 16.505, 23.694], [7.475, 14.163, 23.718], [6.304, 16.479, 23.702], [5.181, 18.839, 23.704], [4.028, 21.169, 23.718], [7.856, 18.822, 23.754], [6.722, 21.165, 23.708], [5.573, 23.513, 23.72], [4.402, 25.838, 23.624], [8.274, 23.517, 23.651], [7.108, 25.826, 23.702], [3.093, 10.303, 25.837], [5.768, 10.303, 25.837], [4.621, 12.632, 25.837], [3.475, 14.961, 25.837], [7.297, 12.632, 25.837], [6.15, 14.961, 25.837], [5.004, 17.29, 25.837], [3.857, 19.619, 25.837], [7.679, 17.29, 25.837], [6.532, 19.619, 25.837], [5.386, 21.948, 25.837], [4.239, 24.278, 25.837], [8.061, 21.948, 25.837], [6.914, 24.278, 25.837], [3.348, 13.408, 28.024], [6.023, 13.408, 28.024], [4.876, 15.737, 28.024], [3.73, 18.066, 28.024], [7.552, 15.737, 28.024], [6.405, 18.066, 28.024], [5.258, 20.396, 28.024], [4.112, 22.725, 28.024], [7.934, 20.396, 28.024], [6.787, 22.725, 28.024], [5.641, 25.054, 28.024], [4.494, 11.079, 28.024], [8.316, 25.054, 28.024], [7.169, 11.079, 28.024]]}, "run_times": ["search of a film's placings with PET-MAD (176 atoms): 175 s on 16 vCPUs (AMD EPYC).", "r²SCAN+rVV10 relaxation of a slab, 5 runs (56 to 176 atoms): 53 to 1,244 s each on 16 vCPUs (AMD EPYC, Intel Xeon).", "r²SCAN+rVV10 levels of a slab (176 atoms): 210 s on 16 vCPUs (AMD EPYC)."]}